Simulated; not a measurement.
{"formula": "CuCoAs2O7", "space_group": "P1", "property": "electronic permittivity and Born charges", "method": {"name": "HSE06 perturbation theory, with the ions held, on the structure from r²SCAN+U (U = 2.3 eV on Co), in its magnetic order", "program": "dft", "known_error": "In our tests of HSE06 on 15 magnetic insulators, beside four in which it gave no value or didn't finish, the electronic permittivity was typically 6% from the measured one, and no crystal's mean error was much over 10%, except in two compounds of Eu, whose values were 20 and 51% too high."}, "notes": ["The indices and the reflectance, at normal incidence, hold well below the gap and above the vibrations, and the polarisability is by Clausius and Mossotti's relation. A single permittivity is a mean over directions, and the single index and the reflectance follow from the mean electronic permittivity. The principal indices are listed lowest first, and the birefringence is their spread.", "Tensors have x along a and y in the plane of a and b, and a Born tensor is that of the atom at its site's listed position, with a row for each direction of the field. An element's sites are numbered in the structure's order.", "The structure's stability wasn't tested in HSE06.", "The remaining notes are on the crystal's structure and ground state.", "r²SCAN binds monovalent Cu in oxides too weakly against divalent Cu and the metal, by about 0.1 eV for each Cu atom in our test against measurement. So it makes Cu₂O unstable against CuO and Cu, though the real one is stable.", "r²SCAN+U can choose the wrong magnetic order, or give one to a crystal that really has none."], "caution": "Some of these results are doubtful; see the notes after them.", "structure": {"cell": {"a": 4.807, "b": 5.418, "c": 5.405, "alpha": 103.19, "beta": 98.29, "gamma": 100.97}, "sites": [["Cu", "1a", 0, 0, 0], ["Co", "1a", 0.0714, 0.59, 0.3518], ["As", "1a", 0.4813, 0.4736, 0.8858], ["As", "1a", 0.6785, 0.0249, 0.4668], ["O", "1a", 0.259, 0.3424, 0.0609], ["O", "1a", 0.3346, 0.6129, 0.6798], ["O", "1a", 0.3526, 0.8834, 0.2835], ["O", "1a", 0.6282, 0.2144, 0.7563], ["O", "1a", 0.7917, 0.6816, 0.0722], ["O", "1a", 0.8652, 0.2112, 0.308], ["O", "1a", 0.8962, 0.861, 0.6084]], "relaxed_in": "r²SCAN+U (U = 2.3 eV on Co)", "starting_structure": "a calculated one from the Open Quantum Materials Database"}, "values": {"electronic_permittivity": 3.54, "refractive_index": 1.88, "principal_refractive_indices": [1.845, 1.889, 1.906], "birefringence": 0.061, "reflectance_below_the_gap": 0.093, "electronic_polarisability_Å3_per_formula_unit": 14.4, "electronic_permittivity_tensor": [[3.45, 0.09, 0], [0.09, 3.57, -0.03], [0, -0.03, 3.58]], "born_charges_e": [{"site": "Cu", "mean": 2.37, "tensor": [[2.18, 0.31, 0.12], [0.3, 2.46, -0.2], [-0.05, -0.03, 2.48]]}, {"site": "Co", "mean": 2.45, "tensor": [[2.47, -0.09, 0.02], [-0.12, 2.52, -0.03], [0.14, 0.08, 2.36]]}, {"site": "As1", "mean": 3.94, "tensor": [[3.99, -0.16, -0.15], [0.14, 4.06, 0.18], [-0.29, 0.47, 3.76]]}, {"site": "As2", "mean": 3.88, "tensor": [[3.81, 0.18, -0.51], [0.03, 3.54, 0.53], [-0.19, -0.3, 4.29]]}, {"site": "O1", "mean": -1.78, "tensor": [[-1.86, -0.67, 0.46], [-0.64, -1.98, 0.21], [0.5, 0.11, -1.48]]}, {"site": "O2", "mean": -1.61, "tensor": [[-1.47, 0.27, -0.52], [0.19, -1.5, 0.46], [-0.44, 0.44, -1.86]]}, {"site": "O3", "mean": -1.75, "tensor": [[-2.07, -0.33, -0.41], [-0.4, -1.63, -0.18], [-0.37, -0.06, -1.56]]}, {"site": "O4", "mean": -2.04, "tensor": [[-1.93, 0.86, 0.89], [0.87, -1.91, -0.97], [0.87, -0.86, -2.3]]}, {"site": "O5", "mean": -1.88, "tensor": [[-1.78, -0.37, -0.41], [-0.54, -2.05, -0.25], [-0.46, -0.26, -1.82]]}, {"site": "O6", "mean": -1.81, "tensor": [[-1.67, -0.49, 0.57], [-0.35, -1.99, 0.18], [0.5, 0.26, -1.76]]}, {"site": "O7", "mean": -1.77, "tensor": [[-1.67, 0.49, -0.05], [0.52, -1.53, 0.08], [-0.2, 0.14, -2.11]]}]}, "ground_state": {"method": "r²SCAN+U", "program": "dft", "energy_above_hull_meV_per_atom": 34, "magnetic_order": "antiferromagnetic"}, "notes_on_the_results": {"notes": ["Where the gap without exact exchange is narrow or closed, as it is here, HSE06's electronic permittivity can be far off.", "The remaining notes are on the crystal's structure and ground state.", "The crystal's relaxation moved far from the starting structure.", "The crystal has moments on Cu, which has no U, and in our tests on such compounds the gap in r²SCAN+U was typically a third of HSE06's."]}, "run_times": {"this_property": ["HSE06 single point (22 atoms, 40 k-points, spin-polarised): 18 min on 16 vCPUs (AMD EPYC).", "HSE06 DFPT permittivity and Born charges with their ground state (22 atoms, 40 k-points, further k-points of its own for the field's response, spin-polarised): 15 min on 32 vCPUs (AMD EPYC).", "Together these used 13 vCPU-hours."]}}